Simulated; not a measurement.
{"formula": "RaCaOsO6", "space_group": "P312", "property": "electric field gradients and quadrupole couplings", "method": {"name": "r²SCAN", "program": "dft", "known_error": "These runs use's own PAW data, which differ from the ground state's."}, "notes": ["The gradients are for atoms at rest. Vzz is the tensor's principal value of largest size. A coupling is the size of eQVzz/h, for the isotope's tabulated quadrupole moment Q (Stone, IAEA, INDC(NDS)-0833, 2021).", "Spin–orbit coupling is left out, which can move the gradients at and beside Os. In our tests it moved some heavy elements' by next to nothing, and Bi's in Bi₂Se₃ by over half.", "We haven't compared a gradient at Ra and Os with measurement, so the known error doesn't cover it.", "The remaining notes are on the crystal's structure and ground state.", "Nearly all the compounds of Ra from which the hull is built are copies of like elements' compounds, so a missing competing phase is likelier than usual.", "The gap in r²SCAN is typically 20 to 30% too narrow, by our tests."], "caution": "Some of these results are doubtful; see the notes after them.", "values": {"sites": {"Ra": {"Vzz_1e21_V_per_m2": -9.47, "asymmetry": 0.0}, "Ca": {"Vzz_1e21_V_per_m2": 1.92, "asymmetry": 0.0, "isotope": "43Ca", "quadrupole_coupling_size_MHz": 1.89, "highest_NQR_line_MHz": 0.406}, "Os": {"Vzz_1e21_V_per_m2": -2.5, "asymmetry": 0.0, "Vzz_axis": "along c", "isotope": "189Os", "quadrupole_coupling_size_MHz": 51.9, "highest_NQR_line_MHz": 26.0}, "O": {"Vzz_1e21_V_per_m2": -3.34, "asymmetry": 0.86, "isotope": "17O", "quadrupole_coupling_size_MHz": 2.07, "highest_NQR_line_MHz": 0.56}}}, "structure": {"cell": {"a": 5.647, "c": 5.593}, "sites": [["Ra", "1a", 0, 0, 0], ["Ca", "1d", "1/3", "2/3", 0.5], ["Os", "1f", "2/3", "1/3", 0.5], ["O", "6l", 0.4094, 0.0572, 0.6914]], "relaxed_in": "r²SCAN", "starting_structure": "a guess, made by putting other elements into another crystal's structure, with its cell estimated from like compounds, by learned potentials and a fit to DFT's volumes"}, "ground_state": {"method": "r²SCAN", "program": "dft", "energy_above_hull_meV_per_atom": 20, "magnetic_order": "none"}, "notes_on_the_results": {"notes": ["By Löwdin's projections in the DFT code, Os's d orbitals hold 5.35 electrons, and dxy + dx²−y² − (dxz + dyz)/2 − dz² is +0.01, with z along the axis of Vzz. These counts move charge from anions to cations, so they compare only between sites with like neighbours, and to about 0.03 electron. A positive imbalance makes Vzz more positive, but uneven p orbitals, which aren't counted, often outweigh it.", "Where the asymmetry is near 1, Vzz's sign and axis say little."]}, "run_times": {"this_property": ["r²SCAN single point with electric field gradients (9 atoms, 7×7×7 k-mesh): 28 s on 4 vCPUs (Intel Xeon).", "r²SCAN single point (9 atoms, 7×7×7 k-mesh): 31 s on 4 vCPUs (Intel Xeon).", "Together these used 3.9 vCPU-minutes."]}}